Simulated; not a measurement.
{"material": "amorphous SiO₂/largely crystalline HfO₂ with an oxide layer of 75% Tm and 25% C", "family": "dipole layers between amorphous silica and largely crystalline hafnia", "design": {"dopant": "Tm", "codopant": "C", "share": 25}, "added_cations_1e14_per_cm2": {"C": 1.81, "Tm": 5.44}, "method": "Learned potentials made this structure. NEP89 quenched the two films, and PET-MAD relaxed them, and then, with every mass set to 25 u, melted the middle of the stack at 5000 K, held it at 3200 K for 4.5 ps, cooled it to 1400 K in 9 ps and then to 100 K, and relaxed it. r²SCAN in our DFT code at 500 eV (PAW, Γ point, dipole correction) then relaxed it for up to 12 steps, towards 0.12 eV/Å. Atoms tagged 0 stayed where the potentials put them, and those tagged 2 moved as one body. The undoped stacks' and crystalline oxides' values were calculated beforehand in our DFT code, with the same PAW files. A threshold shift is the vacuum step of a blank, which is the same stack with a layer of HfO₂, less this stack's. The learned potential is poor for open 4f shells, so it melted Lu in place of Tm, and only the DFT relaxation tells the two apart. There Tm is trivalent, with its 4f electrons held in the core, so their levels are left out of the gap. In trials with C alone, no chain of bonds joined the silica to the hafnia in 12 of 16 cells. The shift of such a cell is that of two separate faces with the oxide between them, and not of a bonded gate stack. About half of the carbon was free CO₂.", "check_against_measurements": "This method missed its check: for six elements, differences between mean shifts were 0.32 V off, where 0.25 was allowed and predicting no change gives 0.44. That supports a large change's direction, and not its size. The other quantities are unchecked. No measured shift was compared for C. No measured shift was compared for Tm.", "limits": "There is no silicon channel, gate metal or fixed charge, and the layer was put at the interface by hand. The potentials have no explicit long-range electrostatics. PET-MAD's energies favour large dipoles more than r²SCAN's do, so it probably exaggerates differences between layers. The slab's free faces can set its gap. The melt's height is fixed by an assumed volume for each oxide, which the added thickness mostly repeats.", "note": "This is one small glass. Its step scatters from glass to glass by 0.6 to 1.2 V, depending on the layer, so only the mean of many is a prediction. A state's shares are as our DFT code divides it among the atoms, and another division would give other shares.", "caution": "Some of these results are doubtful; see the notes after them.", "zero_of_the_shifts": "The blank only adds HfO₂ to HfO₂, which should shift nothing, yet its vacuum step lies 0.26 ± 0.05 V from that of the stack with no layer, for an unknown cause. So the zero of these shifts is unsure by about that much, and those from the blank were mostly more negative than the measured ones.", "threshold_shift_of_all_cells_V": {"mean": -0.318, "standard_error": 0.092, "cells": 124, "mean_from_the_stack_with_no_layer": -0.047}, "r2SCAN": {"vacuum_step_hafnia_less_silica_eV": -1.72, "slab_gap_eV": 4.017, "highest_filled_state_shares": {"O": 0.96, "Si": 0.02, "Hf": 0.0, "Tm": 0.02, "C": 0.0}, "lowest_empty_state_shares": {"O": 0.41, "Si": 0.0, "Hf": 0.59, "Tm": 0.0, "C": 0.0}, "threshold_shift_V": 0.175, "largest_force_left_eV_per_angstrom": 0.09, "dopants": {"C": {"effective_coordination_number": 2.99, "oxygen_bond_angstrom": 1.284, "share_of_its_oxygens_on_Si": 0.17, "share_of_its_oxygens_on_Hf": 0.33}, "Tm": {"effective_coordination_number": 4.47, "oxygen_bond_angstrom": 2.179, "share_of_its_oxygens_on_Si": 0.5, "share_of_its_oxygens_on_Hf": 0.36}}, "Si_O_Si_bridges": 41, "oxygens_on_one_Si": 14, "O_O_bonds": 0}, "structure_from_the_learned_potentials": {"cell_angstrom": [10.5, 10.5, 30.0], "elements": "O Si Si Si O O O Si O O O O O O O Si O O Si Si O O Si O O Si O O Si O Si O Si O Si O O O Si O O O O O Si Si O O O Si O O O O Si O O Si O O O O O Si O Si O Si Si Si O O O O O Hf O Hf O O Hf Hf Hf Hf Hf O O O Hf O O O O Hf O Hf O O O O O O O O O O O O O Hf O Hf Hf O Hf Hf O O O O Hf Hf O O O Hf O O Hf O Hf Hf Hf O O O Hf O O O O Hf O O Tm O Tm C C Tm O O O Tm O O O O O O O O Tm Tm O", "tags": "111010100110101011000100100011101000011111101111011010101000010100111010111121111111212121222221221212221222122122211111211122211122221122122121111111111111111111111", "positions_angstrom": [[7.238, 7.432, 16.131], [7.611, 9.275, 10.538], [2.049, 8.516, 11.813], [6.634, 8.382, 7.722], [2.196, 2.614, 13.857], [3.826, 2.789, 9.037], [8.604, 0.064, 10.697], [9.465, 2.589, 8.49], [0.504, 2.255, 8.026], [6.005, 5.394, 13.996], [0.962, 8.468, 10.568], [0.215, 10.23, 7.983], [6.357, 9.253, 11.593], [9.564, 5.928, 6.302], [4.548, 0.502, 10.524], [0.152, 10.073, 6.348], [0.272, 5.645, 13.636], [5.749, 2.837, 10.683], [8.408, 1.641, 6.053], [4.251, 2.934, 7.497], [5.741, 6.997, 7.724], [8.996, 5.22, 20.163], [5.97, 5.375, 7.645], [7.142, 5.053, 6.581], [7.133, 4.468, 11.863], [5.689, 0.572, 6.315], [8.088, 7.968, 7.178], [10.138, 7.206, 8.613], [9.806, 1.147, 10.902], [2.106, 6.887, 12.236], [6.05, 4.448, 10.634], [8.391, 1.663, 7.688], [4.351, 2.114, 10.419], [6.766, 9.087, 9.164], [2.854, 0.858, 6.36], [1.548, 0.157, 5.688], [4.211, 0.313, 5.645], [0.8, 0.822, 10.218], [10.157, 7.538, 10.188], [8.304, 3.45, 13.873], [3.274, 2.52, 11.539], [9.627, 6.246, 15.818], [4.869, 5.46, 11.014], [4.683, 4.481, 7.198], [8.737, 7.329, 16.662], [4.834, 9.916, 11.723], [5.78, 2.894, 14.018], [9.295, 2.444, 10.081], [3.076, 2.492, 6.436], [8.926, 1.923, 13.794], [10.338, 6.178, 11.042], [6.43, 4.784, 9.08], [8.691, 8.068, 10.662], [9.149, 4.119, 8.093], [6.812, 4.075, 13.444], [2.651, 0.53, 7.971], [3.703, 8.675, 11.533], [9.586, 7.378, 7.079], [9.504, 0.503, 5.654], [8.792, 3.213, 5.654], [6.974, 1.133, 5.464], [1.393, 4.273, 11.746], [6.045, 9.573, 6.809], [2.557, 3.508, 12.566], [5.433, 1.809, 7.351], [8.686, 4.574, 6.599], [9.991, 1.529, 12.489], [0.557, 5.932, 15.188], [0.893, 5.745, 12.158], [1.196, 0.878, 8.605], [10.079, 1.785, 14.969], [10.424, 8.464, 6.182], [2.728, 9.161, 18.14], [1.428, 4.823, 15.955], [3.97, 1.565, 15.576], [2.153, 5.175, 17.885], [10.147, 1.305, 22.721], [2.983, 5.643, 20.779], [4.762, 7.618, 20.968], [3.447, 1.619, 18.48], [0.632, 9.258, 17.729], [4.826, 3.392, 18.892], [10.318, 6.884, 19.839], [6.448, 9.224, 20.428], [6.647, 5.084, 24.109], [1.809, 10.259, 20.479], [4.898, 9.036, 24.474], [5.858, 4.943, 19.465], [4.898, 7.668, 23.003], [0.525, 3.706, 18.305], [3.142, 3.834, 22.523], [6.646, 6.552, 22.715], [10.15, 3.834, 22.526], [10.146, 5.083, 24.112], [3.144, 1.305, 22.718], [9.968, 0.249, 20.452], [4.894, 3.787, 24.474], [1.399, 9.033, 24.475], [0.848, 6.892, 18.139], [10.146, 6.553, 22.719], [1.579, 0.05, 16.208], [1.399, 3.786, 24.486], [1.396, 0.976, 24.536], [8.396, 0.979, 24.535], [8.045, 10.296, 20.247], [8.393, 6.231, 24.533], [6.654, 3.832, 22.526], [4.898, 0.977, 24.528], [8.182, 3.1, 17.917], [4.897, 2.418, 23.002], [6.654, 9.081, 22.52], [3.068, 1.329, 20.411], [1.396, 7.668, 23.0], [1.395, 6.229, 24.533], [8.397, 7.67, 23.001], [10.289, 3.642, 20.227], [8.675, 6.76, 18.217], [4.601, 10.171, 20.222], [10.257, 8.876, 19.52], [3.031, 4.085, 19.533], [10.147, 10.33, 24.106], [3.138, 8.684, 20.11], [1.058, 5.274, 20.499], [5.094, 9.794, 16.395], [3.148, 6.554, 22.719], [6.649, 10.333, 24.105], [10.149, 9.082, 22.519], [6.275, 7.951, 18.834], [3.471, 0.3, 16.986], [8.11, 7.628, 20.858], [1.396, 2.42, 23.01], [8.399, 2.422, 23.008], [3.146, 10.329, 24.105], [8.402, 3.788, 24.484], [9.078, 2.144, 20.663], [9.615, 8.701, 16.62], [3.146, 5.082, 24.11], [6.65, 1.304, 22.715], [3.267, 6.608, 19.115], [4.898, 6.23, 24.536], [8.4, 9.036, 24.476], [7.306, 6.256, 19.621], [3.146, 9.081, 22.518], [1.634, 7.527, 20.932], [5.388, 7.814, 16.887], [1.603, 7.299, 15.16], [3.993, 3.595, 15.108], [7.359, 2.255, 17.406], [2.898, 7.229, 15.408], [1.323, 0.731, 14.145], [7.797, 0.822, 13.801], [4.748, 2.436, 20.782], [6.102, 2.285, 17.684], [4.506, 6.41, 12.77], [7.803, 1.388, 16.588], [3.401, 4.696, 13.319], [1.569, 9.577, 12.891], [3.741, 7.674, 14.583], [10.445, 0.627, 18.451], [3.904, 4.228, 17.169], [1.34, 2.336, 20.899], [3.308, 6.743, 16.514], [9.989, 2.194, 17.087], [5.907, 0.78, 14.701], [4.72, 10.495, 13.19]]}, "structure_after_r2SCAN": {"cell_angstrom": [10.5, 10.5, 30.0], "elements": "O Si Si Si O O O Si O O O O O O O Si O O Si Si O O Si O O Si O O Si O Si O Si O Si O O O Si O O O O O Si Si O O O Si O O O O Si O O Si O O O O O Si O Si O Si Si Si O O O O O Hf O Hf O O Hf Hf Hf Hf Hf O O O Hf O O O O Hf O Hf O O O O O O O O O O O O O Hf O Hf Hf O Hf Hf O O O O Hf Hf O O O Hf O O Hf O Hf Hf Hf O O O Hf O O O O Hf O O Tm O Tm C C Tm O O O Tm O O O O O O O O Tm Tm O", "tags": "111010100110101011000100100011101000011111101111011010101000010100111010111121111111212121222221221212221222122122211111211122211122221122122121111111111111111111111", "positions_angstrom": [[7.302, 7.309, 15.984], [7.641, 9.26, 10.521], [2.109, 8.491, 11.78], [6.634, 8.382, 7.722], [2.105, 2.694, 13.686], [3.826, 2.789, 9.037], [8.617, 0.055, 10.653], [9.465, 2.589, 8.49], [0.504, 2.255, 8.026], [6.143, 5.412, 13.903], [1.0, 8.46, 10.555], [0.215, 10.23, 7.983], [6.394, 9.206, 11.583], [9.564, 5.928, 6.302], [4.572, 0.43, 10.448], [0.152, 10.073, 6.348], [0.41, 5.42, 13.528], [5.887, 2.692, 10.514], [8.408, 1.641, 6.053], [4.251, 2.934, 7.497], [5.741, 6.997, 7.724], [9.024, 5.044, 20.048], [5.97, 5.375, 7.645], [7.142, 5.053, 6.581], [7.176, 4.272, 11.851], [5.689, 0.572, 6.315], [8.088, 7.968, 7.178], [10.138, 7.206, 8.613], [9.812, 1.138, 10.874], [2.164, 6.876, 12.213], [6.116, 4.313, 10.608], [8.391, 1.663, 7.688], [4.436, 2.05, 10.353], [6.766, 9.087, 9.164], [2.854, 0.858, 6.36], [1.548, 0.157, 5.688], [4.211, 0.313, 5.645], [0.813, 0.814, 10.213], [10.185, 7.536, 10.183], [8.325, 3.355, 13.916], [3.48, 2.492, 11.566], [9.695, 6.066, 15.676], [4.898, 5.261, 11.043], [4.683, 4.481, 7.198], [8.798, 7.145, 16.517], [4.876, 9.873, 11.665], [5.763, 2.888, 14.099], [9.298, 2.443, 10.074], [3.076, 2.492, 6.436], [8.976, 1.838, 13.747], [10.372, 6.176, 11.034], [6.43, 4.784, 9.08], [8.721, 8.059, 10.66], [9.149, 4.119, 8.093], [6.849, 4.009, 13.458], [2.651, 0.53, 7.971], [3.76, 8.627, 11.475], [9.586, 7.378, 7.079], [9.504, 0.503, 5.654], [8.792, 3.213, 5.654], [6.974, 1.133, 5.464], [1.615, 4.328, 11.496], [6.045, 9.573, 6.809], [2.662, 3.546, 12.44], [5.433, 1.809, 7.351], [8.686, 4.574, 6.599], [9.995, 1.522, 12.44], [0.636, 5.718, 15.084], [0.996, 5.706, 12.058], [1.196, 0.878, 8.605], [10.142, 1.653, 14.905], [10.424, 8.464, 6.182], [2.776, 8.928, 17.98], [1.466, 4.595, 15.882], [3.634, 1.319, 15.332], [2.13, 4.932, 17.853], [10.131, 1.086, 22.62], [3.095, 5.47, 20.668], [4.679, 7.283, 20.869], [3.499, 1.394, 18.394], [0.645, 9.079, 17.647], [4.858, 3.167, 18.797], [10.367, 6.685, 19.715], [6.501, 8.99, 20.312], [6.631, 4.865, 24.008], [1.84, 10.041, 20.303], [4.882, 8.817, 24.373], [5.868, 4.734, 19.348], [4.882, 7.449, 22.902], [0.51, 3.472, 18.225], [3.126, 3.614, 22.423], [6.63, 6.332, 22.614], [10.134, 3.614, 22.426], [10.13, 4.863, 24.011], [3.128, 1.085, 22.617], [9.977, 0.057, 20.358], [4.878, 3.567, 24.373], [1.383, 8.813, 24.374], [0.869, 6.706, 18.024], [10.13, 6.333, 22.618], [1.517, -0.096, 16.228], [1.383, 3.566, 24.385], [1.38, 0.756, 24.435], [8.38, 0.76, 24.434], [8.048, 10.103, 20.157], [8.377, 6.011, 24.432], [6.638, 3.612, 22.425], [4.882, 0.758, 24.427], [8.076, 2.95, 17.77], [4.881, 2.198, 22.902], [6.638, 8.862, 22.419], [3.073, 1.131, 20.325], [1.38, 7.448, 22.9], [1.379, 6.01, 24.432], [8.381, 7.45, 22.9], [10.294, 3.46, 20.154], [8.7, 6.557, 18.061], [4.623, 9.908, 20.145], [10.251, 8.67, 19.441], [3.091, 3.843, 19.506], [10.131, 10.11, 24.006], [3.157, 8.463, 19.965], [1.125, 5.072, 20.307], [5.154, 9.733, 16.321], [3.132, 6.334, 22.618], [6.633, 10.113, 24.004], [10.133, 8.862, 22.418], [6.267, 7.74, 18.698], [3.458, 0.109, 16.901], [8.025, 7.41, 20.745], [1.38, 2.201, 22.909], [8.383, 2.202, 22.907], [3.13, 10.11, 24.004], [8.386, 3.568, 24.384], [9.063, 1.963, 20.561], [9.669, 8.517, 16.512], [3.13, 4.862, 24.009], [6.634, 1.084, 22.615], [3.258, 6.385, 18.978], [4.882, 6.01, 24.435], [8.384, 8.816, 24.376], [7.33, 6.048, 19.44], [3.13, 8.862, 22.418], [1.65, 7.33, 20.83], [5.429, 7.696, 16.691], [1.694, 7.074, 15.086], [3.812, 3.432, 15.066], [7.294, 2.119, 17.192], [2.976, 7.012, 15.368], [1.555, 0.712, 14.165], [7.809, 0.764, 13.728], [4.787, 2.186, 20.683], [6.004, 2.195, 17.296], [4.615, 6.374, 12.719], [7.789, 1.196, 16.461], [3.47, 4.687, 13.311], [1.684, 9.558, 12.872], [3.838, 7.584, 14.627], [10.41, 0.433, 18.394], [3.841, 3.956, 17.146], [1.317, 2.093, 20.805], [3.383, 6.423, 16.42], [9.948, 1.977, 17.008], [5.945, 0.743, 14.671], [4.761, 10.475, 13.126]]}, "notes_on_the_results": {"known_limit": "Where our DFT code holds a lanthanide's 4f shell in the core, it uses pslibrary's PAW files with an added f projector. That projector was set by agreement with VASP, so a repeat in VASP isn't wholly independent. "}, "run_times": ["melt and quench of 2 cells with the learned potential PET-MAD, 64 runs (165 atoms): 2,733 to 6,020 s each on 4 vCPUs (AMD EPYC).", "r²SCAN relaxation in our DFT code, 126 runs (165 atoms): 150 to 1,183 s each on 16 vCPUs (AMD EPYC, Intel Xeon).", "HSE06 single point in our DFT code, 4 runs (165 atoms): 540 to 1,807 s each on 16 vCPUs (AMD EPYC, Intel Xeon)."]}